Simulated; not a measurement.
{"formula": "Tl2UPu2S6", "space_group": "C2/m", "property": "electric field gradients and quadrupole couplings", "method": {"name": "r²SCAN+rVV10", "program": "dft", "known_error": "In our tests on 74 crystals, none a known magnet or with a U, 83 quadrupole couplings lay typically 10% from the measured ones, but small ones can be far off, and in four salts with nearly degenerate d orbitals Fe's Mössbauer splittings were mostly 1.6 to 3 times too large."}, "notes": ["The gradients are for atoms at rest. Vzz is the tensor's principal value of largest size. A coupling is the size of eQVzz/h, for the isotope's tabulated quadrupole moment Q (Stone, IAEA, INDC(NDS)-0833, 2021). A site's number counts its element's sites in the structure's order.", "Spin–orbit coupling is left out, which can move the gradients at and beside Tl, U and Pu. In our tests it moved some heavy elements' by next to nothing, and Bi's in Bi₂Se₃ by over half.", "We haven't compared a gradient at Tl with measurement, so the known error doesn't cover it.", "The gradients are those of the magnetic state, whose order, uneven filling of the orbitals or slight distortion can give a site a gradient or an asymmetry that the structure's symmetry forbids. Where it makes a site's atoms differ, the largest is given. An NQR line leaves out the hyperfine field of that order, which would split it.", "The remaining notes are on the crystal's structure and ground state.", "A partly filled 5f shell has several states in r²SCAN, and a calculation can end in one that is up to 0.1 eV per atom above the lowest, with another gap and another ranking of the magnetic orders.", "The ground state's moments on uranium and plutonium are the spins alone, without the orbital moments that spin–orbit coupling brings. The real moments on uranium and plutonium, and their order, may be quite different, or they may vanish.", "r²SCAN puts the filled 5f levels of uranium and plutonium too high and the empty ones too low, so the real gap may be much wider than r²SCAN's.", "r²SCAN+rVV10 can choose the wrong magnetic order, or give one to a crystal that really has none."], "caution": "Some of these results are doubtful; see the notes after them.", "values": {"sites": {"Tl": {"Vzz_1e21_V_per_m2": -6.08, "asymmetry": 0.1}, "U": {"Vzz_1e21_V_per_m2": null}, "Pu": {"Vzz_1e21_V_per_m2": null}, "S1": {"Vzz_1e21_V_per_m2": -2.09, "asymmetry": 0.82, "Vzz_axis": "at 13° to its shortest bond (to U)", "isotope": "33S", "quadrupole_coupling_size_MHz": 3.52, "highest_NQR_line_MHz": 1.94}, "S2": {"Vzz_1e21_V_per_m2": 1.5, "asymmetry": 0.62, "Vzz_axis": "at 58° to its shortest bond (to U)", "isotope": "33S", "quadrupole_coupling_size_MHz": 2.51, "highest_NQR_line_MHz": 1.33}}}, "structure": {"cell": {"a": 7.074, "b": 12.232, "c": 7.709, "beta": 108}, "sites": [["Tl", "4g", 0, 0.1699, 0], ["U", "2c", 0, 0, 0.5], ["Pu", "4h", 0, 0.3353, 0.5], ["S", "4i", 0.2572, 0, 0.2992], ["S", "8j", 0.2278, 0.1627, 0.6957]], "relaxed_in": "r²SCAN+rVV10", "starting_structure": "a calculated one from the Alexandria database"}, "ground_state": {"method": "r²SCAN+rVV10", "program": "dft", "energy_above_hull_meV_per_atom": 56, "magnetic_order": "ferromagnetic"}, "notes_on_the_results": {"notes": ["In 10²¹ V/m², Vzz comes out as +17.0 (asymmetry 0.60) at U and +19.0 (asymmetry 0.08) at Pu. That isn't given as a value, since the f shell may be partly filled, and this calculation can't be relied on for which of its orbitals are filled.", "By Löwdin's projections, S1's p orbital along the axis of Vzz holds 1.54 electrons, and the two across it 1.51 each on average; S2's p orbital along the axis of Vzz holds 1.49 electrons, and the two across it 1.53 each on average. These counts move charge from anions to cations, so they compare only between sites with like neighbours, and to about 0.03 electron. In our tests an imbalance of under 0.2 electron followed the gradient poorly.", "Where the asymmetry is near 1, Vzz's sign and axis say little.", "The remaining notes are on the crystal's structure and ground state.", "The gap depends on the magnetic order: on the k-points of the final runs in r²SCAN+rVV10, an order with opposed spins at +1.5 meV per U or Pu atom has a gap about 0.5 eV wider than the given order's."]}, "run_times": {"this_property": ["r²SCAN+rVV10 single point with electric field gradients (11 atoms, 135 k-points, spin-polarised): 2.5 min on 16 vCPUs (Intel Xeon).", "r²SCAN+rVV10 single point (11 atoms, 135 k-points, spin-polarised): 1.8 min on 16 vCPUs (Intel Xeon).", "Together these used 69 vCPU-minutes."]}}